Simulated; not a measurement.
{"material": "amorphous SiO₂/largely crystalline HfO₂ with an oxide layer of 75% Ta and 25% Al", "family": "dipole layers between amorphous silica and largely crystalline hafnia", "design": {"dopant": "Al", "codopant": "Ta", "share": 75}, "added_cations_1e14_per_cm2": {"Al": 1.81, "Ta": 5.44}, "method": "Learned potentials made this structure. NEP89 quenched the two films, and PET-MAD relaxed them, and then, with every mass set to 25 u, melted the middle of the stack at 5000 K, held it at 3200 K for 4.5 ps, cooled it to 1400 K in 9 ps and then to 100 K, and relaxed it. r²SCAN at 500 eV (PAW, Γ point, dipole correction) then relaxed it for up to 12 steps, towards 0.12 eV/Å. Atoms tagged 0 stayed where the potentials put them, and those tagged 2 moved as one body. The undoped stacks' and crystalline oxides' values were calculated beforehand in the DFT code, with the same PAW files. A threshold shift is the vacuum step of a blank, which is the same stack with a layer of HfO₂, less this stack's.", "check_against_measurements": "This method missed its check: for six elements, differences between mean shifts were 0.32 V off, where 0.25 was allowed and predicting no change gives 0.44. That supports a large change's direction, and not its size. The other quantities are unchecked. Measured with Al alone, in other stacks: +40 mV for each 10¹⁴/cm² (Suarez-Segovia et al., IEEE Electron Device Letters), and +0.12 V for 0.56 nm of its oxide (Zheng et al., IEEE Transactions on Electron Devices, 2022).", "limits": "There is no silicon channel, gate metal or fixed charge, and the layer was put at the interface by hand. The potentials have no explicit long-range electrostatics. PET-MAD's energies favour large dipoles more than r²SCAN's do, so it probably exaggerates differences between layers. The slab's free faces can set its gap. The melt's height is fixed by an assumed volume for each oxide, which the added thickness mostly repeats.", "note": "This is one small glass. Its step scatters from glass to glass by 0.6 to 1.2 V, depending on the layer, so only the mean of many is a prediction. A state's shares are as the DFT code divides it among the atoms, and another division would give other shares.", "zero_of_the_shifts": "The blank only adds HfO₂ to HfO₂, which should shift nothing, yet its vacuum step lies 0.26 ± 0.05 V from that of the stack with no layer, for an unknown cause. So the zero of these shifts is unsure by about that much, and those from the blank were mostly more negative than the measured ones.", "threshold_shift_of_all_cells_V": {"mean": 0.017, "standard_error": 0.079, "cells": 126, "mean_from_the_stack_with_no_layer": 0.278}, "r2SCAN": {"vacuum_step_hafnia_less_silica_eV": -1.869, "slab_gap_eV": 3.996, "highest_filled_state_shares": {"O": 0.95, "Si": 0.0, "Hf": 0.03, "Al": 0.0, "Ta": 0.01}, "lowest_empty_state_shares": {"O": 0.37, "Si": 0.01, "Hf": 0.12, "Al": 0.0, "Ta": 0.5}, "threshold_shift_V": 1.135, "largest_force_left_eV_per_angstrom": 0.109, "dopants": {"Al": {"effective_coordination_number": 3.89, "oxygen_bond_angstrom": 1.783, "share_of_its_oxygens_on_Si": 0.5, "share_of_its_oxygens_on_Hf": 0.12}, "Ta": {"effective_coordination_number": 5.06, "oxygen_bond_angstrom": 1.953, "share_of_its_oxygens_on_Si": 0.24, "share_of_its_oxygens_on_Hf": 0.62}}, "Si_O_Si_bridges": 41, "oxygens_on_one_Si": 14, "O_O_bonds": 0}, "structure_from_the_learned_potentials": {"cell_angstrom": [10.5, 10.5, 30.0], "elements": "O O Si O O O O O O O Si O O O Si Si O O Si Si O O Si Si O O Si O Si Si O Si Si Si Si Si O Si Si O Si O Si O O O O O Si O O O O O O Si O O O O O O O Si O O Si O O O O O O Hf Hf Hf O O O Hf O O O O O Hf O O O Hf Hf Hf O O O Hf O O O O O Hf O O O O O O O Hf O O O O Hf O Hf O O Hf Hf O O O Hf O O O O O Hf O Hf Hf Hf Hf O Hf O O O Hf O Hf O O O Al Ta Ta Ta O O Ta O O O O O Ta O Al O O O Ta O O O O", "tags": "10100010110100101111011010000011100011111111101011110000100000100001011122112221211122111112122221211212212122121111121221112222222111121112222111111111111111111111111111", "positions_angstrom": [[8.492, 8.51, 10.3], [10.096, 2.97, 6.332], [0.213, 1.048, 11.36], [10.276, 7.886, 8.455], [8.275, 9.634, 7.811], [0.673, 5.413, 7.573], [8.236, 4.336, 10.746], [6.567, 9.819, 5.667], [1.077, 6.205, 9.97], [1.406, 0.844, 12.421], [7.968, 6.648, 6.681], [4.675, 3.427, 13.525], [10.433, 0.871, 7.876], [6.603, 4.826, 8.673], [6.157, 6.866, 12.435], [10.237, 1.318, 6.322], [3.005, 0.94, 14.604], [5.988, 3.993, 17.918], [7.762, 1.081, 11.69], [2.105, 5.455, 10.954], [8.426, 7.992, 5.825], [3.96, 2.024, 11.429], [5.226, 2.789, 12.171], [3.906, 7.888, 8.231], [3.178, 6.593, 11.383], [9.047, 0.356, 5.697], [1.273, 0.52, 8.707], [5.052, 3.951, 6.851], [8.095, 9.594, 6.199], [8.754, 8.41, 8.763], [5.66, 3.83, 11.002], [3.802, 8.095, 11.284], [3.268, 2.608, 10.072], [2.573, 0.771, 6.167], [4.541, 2.48, 7.302], [5.128, 10.182, 6.332], [2.974, 9.31, 11.962], [7.827, 0.136, 15.685], [8.233, 8.748, 11.852], [7.572, 7.588, 12.756], [6.732, 4.804, 10.304], [5.136, 8.086, 12.16], [2.658, 1.467, 16.123], [2.79, 4.153, 10.282], [1.242, 4.982, 12.239], [2.347, 10.496, 7.603], [6.579, 1.896, 12.44], [4.578, 6.407, 8.082], [9.097, 3.097, 10.145], [10.464, 2.604, 10.881], [6.405, 6.233, 10.952], [8.056, 1.808, 10.23], [7.896, 7.128, 8.25], [5.435, 1.147, 7.014], [3.135, 2.264, 6.506], [9.962, 4.317, 7.294], [7.265, 10.048, 11.821], [4.354, 2.448, 8.908], [2.32, 7.533, 7.992], [6.473, 6.124, 6.324], [8.878, 5.3, 6.571], [1.109, 0.936, 5.486], [4.052, 8.472, 9.726], [0.96, 6.769, 8.467], [9.624, 3.639, 8.741], [4.681, 8.892, 7.217], [5.628, 5.337, 7.474], [2.038, 1.754, 9.465], [3.78, 10.468, 5.408], [9.314, 0.882, 12.22], [1.068, 1.55, 16.296], [0.508, 10.476, 10.101], [5.819, 5.647, 22.582], [7.074, 2.145, 24.163], [8.565, 7.378, 19.25], [5.953, 2.417, 20.501], [8.542, 5.649, 22.768], [5.82, 2.145, 22.581], [5.782, 0.396, 24.538], [3.524, 7.61, 19.162], [5.78, 7.402, 24.537], [9.976, 9.067, 18.968], [10.084, 0.302, 20.934], [1.147, 5.36, 16.006], [0.527, 3.897, 24.529], [9.658, 7.397, 23.056], [7.256, 5.863, 18.831], [7.442, 9.036, 19.037], [5.82, 7.498, 16.535], [2.269, 7.218, 15.516], [4.829, 9.187, 16.412], [7.076, 9.144, 24.163], [7.134, 7.349, 20.802], [3.294, 2.148, 22.777], [5.822, 9.142, 22.58], [9.656, 3.897, 23.055], [0.528, 0.396, 24.53], [9.903, 7.29, 20.889], [8.544, 9.146, 22.769], [4.651, 3.984, 20.99], [4.736, 5.09, 16.176], [4.406, 7.4, 23.067], [8.348, 7.274, 17.187], [8.223, 7.395, 24.586], [2.968, 3.897, 24.59], [7.184, 3.888, 20.618], [5.78, 3.899, 24.538], [4.502, 2.328, 18.925], [8.221, 3.897, 24.582], [1.819, 9.146, 24.163], [9.734, 1.969, 18.988], [0.526, 7.397, 24.53], [4.631, 7.587, 20.887], [8.541, 9.24, 15.109], [6.027, 5.553, 20.475], [4.816, 9.278, 18.725], [8.673, 0.186, 19.031], [0.57, 5.641, 22.573], [7.138, 0.697, 20.279], [1.82, 5.645, 24.162], [7.075, 5.647, 24.163], [10.157, 5.88, 18.518], [4.633, 0.372, 20.895], [1.888, 7.105, 20.233], [9.657, 0.398, 23.057], [3.292, 9.15, 22.777], [2.967, 0.398, 24.592], [3.292, 5.649, 22.776], [0.566, 2.145, 22.575], [8.223, 0.396, 24.585], [4.408, 0.398, 23.068], [3.527, 8.876, 14.896], [0.917, 5.386, 19.939], [0.692, 8.851, 20.503], [6.074, 9.161, 20.475], [4.408, 3.9, 23.066], [2.372, 4.55, 18.89], [3.542, 0.519, 19.17], [2.356, 9.443, 19.598], [0.569, 9.142, 22.575], [8.54, 2.146, 22.769], [1.821, 2.147, 24.162], [2.966, 7.397, 24.59], [9.691, 6.041, 16.497], [0.25, 3.168, 14.29], [9.987, 6.226, 14.253], [3.422, 0.345, 17.097], [10.38, 1.524, 14.983], [6.56, 5.786, 17.032], [4.098, 4.026, 17.89], [10.072, 8.489, 14.363], [1.481, 8.157, 13.804], [5.682, 5.952, 13.635], [0.882, 4.882, 14.087], [10.396, 3.872, 20.857], [3.144, 7.745, 17.204], [1.987, 1.672, 19.806], [4.618, 5.894, 18.83], [2.822, 5.604, 14.265], [2.257, 10.013, 13.566], [6.221, 10.366, 15.631], [4.502, 4.921, 14.379], [8.65, 1.308, 14.943], [0.361, 7.802, 16.086], [8.169, 0.406, 17.228], [0.332, 2.058, 20.433], [9.71, 8.769, 12.522], [7.954, 5.034, 16.059], [3.313, 2.904, 16.546], [0.448, 10.263, 14.511]]}, "structure_after_r2SCAN": {"cell_angstrom": [10.5, 10.5, 30.0], "elements": "O O Si O O O O O O O Si O O O Si Si O O Si Si O O Si Si O O Si O Si Si O Si Si Si Si Si O Si Si O Si O Si O O O O O Si O O O O O O Si O O O O O O O Si O O Si O O O O O O Hf Hf Hf O O O Hf O O O O O Hf O O O Hf Hf Hf O O O Hf O O O O O Hf O O O O O O O Hf O O O O Hf O Hf O O Hf Hf O O O Hf O O O O O Hf O Hf Hf Hf Hf O Hf O O O Hf O Hf O O O Al Ta Ta Ta O O Ta O O O O O Ta O Al O O O Ta O O O O", "tags": "10100010110100101111011010000011100011111111101011110000100000100001011122112221211122111112122221211212212122121111121221112222222111121112222111111111111111111111111111", "positions_angstrom": [[8.521, 8.521, 10.305], [10.096, 2.97, 6.332], [0.232, 1.062, 11.357], [10.276, 7.886, 8.455], [8.275, 9.634, 7.811], [0.673, 5.413, 7.573], [8.253, 4.352, 10.748], [6.567, 9.819, 5.667], [1.089, 6.209, 9.974], [1.43, 0.867, 12.419], [7.968, 6.648, 6.681], [4.72, 3.446, 13.534], [10.433, 0.871, 7.876], [6.603, 4.826, 8.673], [6.201, 6.885, 12.427], [10.237, 1.318, 6.322], [3.041, 0.991, 14.619], [6.101, 4.048, 17.968], [7.784, 1.089, 11.693], [2.138, 5.473, 10.945], [8.426, 7.992, 5.825], [3.971, 2.043, 11.436], [5.247, 2.8, 12.17], [3.906, 7.888, 8.231], [3.216, 6.608, 11.363], [9.047, 0.356, 5.697], [1.273, 0.52, 8.707], [5.052, 3.951, 6.851], [8.095, 9.594, 6.199], [8.754, 8.41, 8.763], [5.679, 3.841, 11.004], [3.837, 8.111, 11.278], [3.272, 2.614, 10.072], [2.573, 0.771, 6.167], [4.541, 2.48, 7.302], [5.128, 10.182, 6.332], [3.013, 9.326, 11.961], [7.908, 0.176, 15.676], [8.286, 8.76, 11.858], [7.618, 7.597, 12.754], [6.749, 4.813, 10.302], [5.176, 8.1, 12.15], [2.721, 1.474, 16.156], [2.813, 4.166, 10.276], [1.312, 4.996, 12.256], [2.347, 10.496, 7.603], [6.589, 1.892, 12.439], [4.578, 6.407, 8.082], [9.108, 3.106, 10.148], [10.474, 2.62, 10.889], [6.43, 6.245, 10.949], [8.069, 1.818, 10.235], [7.896, 7.128, 8.25], [5.435, 1.147, 7.014], [3.135, 2.264, 6.506], [9.962, 4.317, 7.294], [7.306, 10.052, 11.838], [4.354, 2.448, 8.908], [2.32, 7.533, 7.992], [6.473, 6.124, 6.324], [8.878, 5.3, 6.571], [1.109, 0.936, 5.486], [4.071, 8.488, 9.72], [0.96, 6.769, 8.467], [9.624, 3.639, 8.741], [4.681, 8.892, 7.217], [5.628, 5.337, 7.474], [2.037, 1.759, 9.47], [3.78, 10.468, 5.408], [9.337, 0.893, 12.222], [1.129, 1.521, 16.35], [0.518, 10.48, 10.105], [6.057, 5.663, 22.569], [7.311, 2.161, 24.15], [8.729, 7.399, 19.248], [6.158, 2.448, 20.474], [8.78, 5.665, 22.755], [6.057, 2.162, 22.568], [6.019, 0.412, 24.525], [3.686, 7.647, 19.158], [6.018, 7.418, 24.524], [10.149, 9.09, 18.956], [10.284, 0.325, 20.923], [1.252, 5.391, 16.02], [0.765, 3.914, 24.516], [9.896, 7.414, 23.043], [7.378, 5.918, 18.819], [7.623, 9.063, 19.036], [5.919, 7.506, 16.525], [2.35, 7.268, 15.523], [4.926, 9.201, 16.403], [7.314, 9.16, 24.15], [7.334, 7.37, 20.802], [3.532, 2.164, 22.764], [6.06, 9.159, 22.567], [9.894, 3.914, 23.042], [0.765, 0.413, 24.517], [10.108, 7.295, 20.879], [8.781, 9.163, 22.756], [4.845, 3.999, 20.979], [4.842, 5.066, 16.189], [4.644, 7.416, 23.054], [8.469, 7.292, 17.176], [8.461, 7.412, 24.573], [3.206, 3.914, 24.576], [7.369, 3.928, 20.59], [6.018, 3.916, 24.525], [4.665, 2.346, 18.92], [8.459, 3.914, 24.569], [2.056, 9.162, 24.15], [9.929, 1.978, 18.954], [0.764, 7.414, 24.517], [4.828, 7.608, 20.871], [8.613, 9.272, 15.113], [6.185, 5.578, 20.453], [4.986, 9.3, 18.7], [8.856, 0.209, 18.993], [0.808, 5.658, 22.56], [7.337, 0.73, 20.259], [2.058, 5.661, 24.149], [7.313, 5.664, 24.15], [10.288, 5.908, 18.543], [4.84, 0.391, 20.883], [2.058, 7.143, 20.214], [9.895, 0.414, 23.044], [3.529, 9.166, 22.764], [3.205, 0.414, 24.579], [3.53, 5.665, 22.763], [0.804, 2.162, 22.562], [8.461, 0.412, 24.572], [4.646, 0.414, 23.056], [3.604, 8.918, 14.908], [1.04, 5.441, 19.988], [0.87, 8.882, 20.483], [6.26, 9.191, 20.457], [4.646, 3.916, 23.053], [2.486, 4.569, 18.95], [3.721, 0.542, 19.169], [2.545, 9.479, 19.632], [0.806, 9.159, 22.562], [8.778, 2.163, 22.756], [2.058, 2.163, 24.148], [3.204, 7.414, 24.578], [9.806, 6.046, 16.522], [0.368, 3.174, 14.331], [10.086, 6.243, 14.27], [3.523, 0.359, 17.108], [10.468, 1.536, 15.006], [6.682, 5.8, 17.026], [4.202, 4.043, 17.912], [10.135, 8.494, 14.377], [1.551, 8.203, 13.815], [5.744, 5.983, 13.647], [0.977, 4.892, 14.103], [10.544, 3.887, 20.865], [3.251, 7.762, 17.208], [2.171, 1.696, 19.799], [4.728, 5.912, 18.843], [2.909, 5.643, 14.283], [2.308, 10.06, 13.56], [6.304, 10.4, 15.628], [4.575, 4.941, 14.384], [8.731, 1.353, 14.946], [0.447, 7.83, 16.099], [8.258, 0.439, 17.223], [0.511, 2.08, 20.412], [9.76, 8.773, 12.537], [8.079, 5.024, 16.079], [3.366, 2.911, 16.601], [0.512, 10.285, 14.516]]}, "run_times": ["melt and quench of 2 cells with the learned potential PET-MAD, 64 runs (170 atoms): 2,696 to 5,265 s each on 4 vCPUs (AMD EPYC, Intel Xeon).", "r²SCAN relaxation, 128 runs (170 atoms): 122 to 1,030 s each on 16 vCPUs (AMD EPYC, Intel Xeon).", "HSE06 single point, 4 runs (170 atoms): 577 to 1,175 s each on 16 vCPUs (Intel Xeon)."]}